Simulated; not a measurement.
{"formula": "Ca3Au4Al4", "space_group": "Immm", "property": "plasma frequency and Fermi velocity", "method": {"name": "r²SCAN", "program": "The DFT code and BoltzTraP2 26.3.1", "known_error": "In our tests on 28 metals, its plasma frequencies missed the measured ones by 13% in the median and were mostly too high, most of all in the magnets Fe and FeSn, at 1.7 and 2.6 times the measured."}, "notes": ["BoltzTraP2 interpolated the bands from 1104 irreducible k-points. The sums over the Fermi surface are at 300 K, without spin–orbit coupling. The plasma frequency is Drude's, unscreened. All electrons are taken to have one mean free path λ, which isn't calculated. Correlations that make electrons heavier are left out."], "values": {"plasma_frequency_eV": 4.3, "rms_fermi_velocity_1e5_m_per_s": 5.91, "resistivity_times_mean_free_path_1e-16_ohm_m2": 18.0, "lowest_plasma_frequency_eV": 3.91, "highest_plasma_frequency_eV": 4.69, "resistivity_times_mean_free_path_along_best_axis_1e-16_ohm_m2": 15.8, "resistivity_times_mean_free_path_along_worst_axis_1e-16_ohm_m2": 21.3}, "structure": {"cell": {"a": 4.288, "b": 7.291, "c": 14.435}, "sites": [["Ca", "2a", 0, 0, 0], ["Ca", "4j", 0.5, 0, 0.3788], ["Au", "4h", 0, 0.2069, 0.5], ["Au", "4i", 0, 0, 0.2188], ["Al", "8l", 0, 0.3058, 0.3231]], "relaxed_in": "r²SCAN", "starting_structure": "a calculated one from the Alexandria database"}, "ground_state": {"method": "r²SCAN", "program": "dft", "energy_above_hull_meV_per_atom": 0, "magnetic_order": "none"}, "notes_on_the_results": {"notes": ["The plasma frequency is 4.69 eV along a, 4.27 along b and 3.91 along c, with a root mean square of 4.30. On their own k-mesh, these sums have 0.42 states per eV and atom at the Fermi level.", "The resistivity times λ is 15.8 × 10⁻¹⁶ Ω m² along a, 17.5 along b and 21.3 along c, with a harmonic mean of 18.0."]}, "run_times": {"this_property": ["r²SCAN single point with band energies, 7 runs (11 atoms, 192 k-points): from 12 s (bands at 77 k-points) to 33 s (bands at 1,104 k-points) on 16 vCPUs (AMD EPYC), summing to 2.3 min.", "BoltzTraP2, band interpolation and Boltzmann transport, 4 runs (11 atoms, 7 bands): from 8 s (77 irreducible k-points) to 18 s (1,104 irreducible k-points) on 4 vCPUs (AMD EPYC), summing to 47 s.", "Together these used 40 vCPU-minutes."]}}